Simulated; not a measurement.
{"material": "amorphous Ag₁₄Te₈₆", "nominal_atomic_percent": {"Ag": 14.0, "Te": 86.0}, "how_its_cells_were_made": "The learned potential PET-MAD-S 1.6 cooled 6 melts of about 100 atoms (starting temperature 800 to 900 K) at 6.5 to 7.1 K/ps, under 1 GPa and with its pressure corrected to DFT's, to 45% of their starting temperature, and then to 300 K in a few ps. VASP, in r²SCAN+rVV10 without spin, then relaxed each glass's atoms and volume at 0 K. The melts were cooled under a load, which was chosen to bring six trial glasses near their measured densities. So fast a quench leaves more disorder than a real glass has, and the composition may really crystallise or unmix.", "cells": 6, "density": {"method": "The volume that VASP's r²SCAN+rVV10 gave after the learned potential's quench.", "known_error": "It was about 4% under the measured density in 32 chalcogenide glasses and films.", "g_per_cm3": 6.33}, "thermal_conductivity": {"method": "Calculated by the harmonic theory of Allen and Feldman, in r²SCAN+rVV10 without spin, by our plane-wave PAW DFT code. That relaxed each cell's atoms again at its volume, to 0.003 eV/Å, and found its force constants by perturbation theory, at 420 eV and Γ. They were interpolated to 4×4×4 wavevectors. The long-ranged forces of the Born charges are left out in every cell, where the filled and empty levels at that k-point, which may be a defect's, lie within 0.5 eV, and the levels there are smeared by 0.05 eV. A mode's diffusivity sums its couplings to the others by the heat flux, and we gave that sum's delta function a Gaussian's standard deviation of 0.25 to 0.27 meV, which is four spacings of the lower half of the modes. The modes have Bose–Einstein statistics, and the structure is frozen at every temperature. Anharmonicity, the long free paths of sound waves, any electrons' heat and a film's interfaces are left out.", "known_error": "It usually reads low, and it failed its check on changes. For about 35 chalcogenide glasses and films at room temperature, it gave a median of about 0.75 of the measured value, and 0.6 to 1.15 for eight in ten. Most bulk selenides read about 0.7, as did Ge₂Sb₂Te₅, the best-measured film, while one laboratory's films and two Te-rich glasses mostly read high. It followed the changes among bulk Ge–Ga–Se glasses, but among like tellurides it did worse than assuming none. Other temperatures are unchecked, and many such glasses soften or crystallise below 600 K.", "numerical_tests": "In tests on about ten chalcogenide cells, another k-point moved the value at 300 K by up to 4%, and the recommended 500 eV by about 1% at most. Leaving out the Born charges' forces lowered it by 2 to 6%. VASP's force constants, with our own sum, gave 7% more in one cell. Twice the atoms moved GeSe₂'s by −1 ± 3%.", "cautions": ["Some of these results are doubtful; see the notes after them."], "at_300_k_w_per_m_k": 0.171, "its_standard_error_over_the_cells": 0.003, "by_cell_at_300_k_w_per_m_k": {"1": 0.164, "2": 0.185, "3": 0.173, "4": 0.169, "5": 0.165, "6": 0.173}, "thermal_diffusivity_at_300_k_mm2_per_s": 0.138, "by_temperature_w_per_m_k": {"100 K": 0.161, "150 K": 0.167, "200 K": 0.17, "250 K": 0.171, "300 K": 0.171, "400 K": 0.172, "500 K": 0.172, "600 K": 0.172}, "notes_on_the_results": {"cautions": ["In cells 1 and 6, some interpolated modes away from Γ are imaginary, and are left out."]}}, "minimum_thermal_conductivity": {"method": "Cahill and Pohl's formula, for comparison, with the speeds of sound from Voigt's averages of VASP's r²SCAN+rVV10 elastic constants. For those a learned potential proposed how the ions follow a strain.", "known_error": "It reads high. For about 35 chalcogenides, the value at 300 K was a median 1.3 times the measured one, and 1.1 to 2.1 for eight in ten. Such cells' Young's moduli average about 14% under the measured ones, so the speeds are probably a little low.", "longitudinal_and_transverse_speeds_km_per_s": [2.4, 1.23], "at_300_k_w_per_m_k": 0.26, "at_high_temperature_w_per_m_k": 0.26}, "thermodynamics": {"method": "Our harmonic sums over the same r²SCAN+rVV10 modes of our DFT code, at constant volume.", "known_error": "They weren't checked against measurements. They leave out anharmonicity, expansion, the glass transition and the configurational entropy.", "heat_capacity_j_per_g_k": {"100 K": 0.174, "150 K": 0.187, "200 K": 0.192, "250 K": 0.195, "300 K": 0.196, "400 K": 0.198, "500 K": 0.199, "600 K": 0.199}, "vibrational_entropy_at_300_k_j_per_k_and_mole_of_atoms": 51.9, "zero_point_energy_mev_per_atom": 15.6}, "vibrations": {"method": "Our sums over the same harmonic r²SCAN+rVV10 modes and Allen–Feldman diffusivities of our DFT code, with the cells pooled. A participation ratio is 1 where all atoms share a mode's energy equally.", "known_error": "They weren't checked against measurements. In four cells of various glasses, VASP's wavenumbers agreed within about 5 cm⁻¹ (root mean square). So small a cell describes the lowest band poorly, and overstates a localised mode's participation ratio.", "columns": ["per cent of the modes", "their mean diffusivity in mm²/s", "per cent of the conductivity at 300 K", "their mean participation ratio at Γ"], "by_wavenumber_per_cm": {"0 to 20": [3.4, 0.464, 11.7, 0.37], "20 to 40": [14.3, 0.257, 27.1, 0.5], "40 to 60": [18.0, 0.192, 25.4, 0.51], "60 to 80": [15.1, 0.137, 15.1, 0.43], "80 to 100": [13.0, 0.094, 8.9, 0.35], "100 to 120": [12.0, 0.066, 5.7, 0.29], "120 to 140": [11.2, 0.051, 4.1, 0.26], "140 to 160": [9.2, 0.028, 1.8, 0.17], "160 to 180": [3.5, 0.008, 0.2, 0.06], "180 to 200": [0.2, 0.0, 0.0, 0.02]}}, "run_times": ["r²SCAN+rVV10 relaxation, perturbation theory and Allen–Feldman sums in our DFT code, 6 runs (100 atoms): 3,351 to 5,202 s each on 16 vCPUs (AMD EPYC)."]}